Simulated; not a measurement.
{"formula": "Sr2RhIrO6", "space_group": "C2/m", "property": "electric field gradients and quadrupole couplings", "method": {"name": "r²SCAN", "program": "dft", "known_error": "These runs use the DFT code's usual PAW data, as the ground state did."}, "notes": ["The gradients are for atoms at rest. Vzz is the tensor's principal value of largest size. A coupling is the size of eQVzz/h, for the isotope's tabulated quadrupole moment Q (Stone, IAEA, INDC(NDS)-0833, 2021). A site's number counts its element's sites in the structure's order.", "Spin–orbit coupling is left out, which can move the gradients at and beside Ir. In our tests it moved some heavy elements' by next to nothing, and Bi's in Bi₂Se₃ by over half.", "The gradients are those of the magnetic state, whose order, uneven filling of the orbitals or slight distortion can give a site a gradient or an asymmetry that the structure's symmetry forbids. Where it makes a site's atoms differ, the largest is given. An NQR line leaves out the hyperfine field of that order, which would split it.", "The gradient at Ir depends on how its open d shell is filled, which spin–orbit coupling, left out here, can change. In our tests on four salts of Fe with nearly degenerate d orbitals, the splittings were mostly 1.6 to 3 times too large.", "The remaining notes are on the crystal's structure and ground state.", "Without a U, r²SCAN can turn an insulating oxide or halide with moments into a metal.", "The magnetic orders were compared without spin–orbit coupling, which is strong on Rh and Ir, and can change which is lowest.", "r²SCAN can give a metal moments that are too large, or that the real one lacks, and can choose the wrong order."], "caution": "Some of these results are doubtful; see the notes after them.", "values": {"sites": {"Sr": {"Vzz_1e21_V_per_m2": 4.69, "asymmetry": 0.53, "isotope": "87Sr", "quadrupole_coupling_size_MHz": 34.6, "highest_NQR_line_MHz": 5.63}, "Rh": {"Vzz_1e21_V_per_m2": -5.21, "asymmetry": 0.32}, "Ir": {"Vzz_1e21_V_per_m2": 2.63, "asymmetry": 0.99, "isotope": "191Ir", "quadrupole_coupling_size_MHz": 52.0, "highest_NQR_line_MHz": 29.9}, "O1": {"Vzz_1e21_V_per_m2": 9.9, "asymmetry": 0.38, "isotope": "17O", "quadrupole_coupling_size_MHz": 6.13, "highest_NQR_line_MHz": 1.79}, "O2": {"Vzz_1e21_V_per_m2": -8.54, "asymmetry": 0.73, "isotope": "17O", "quadrupole_coupling_size_MHz": 5.29, "highest_NQR_line_MHz": 1.46}, "O3": {"Vzz_1e21_V_per_m2": -8.57, "asymmetry": 0.92, "isotope": "17O", "quadrupole_coupling_size_MHz": 5.3, "highest_NQR_line_MHz": 1.42}}}, "structure": {"cell": {"a": 10.175, "b": 3.204, "c": 7.494, "beta": 90.21}, "sites": [["Sr", "4i", 0.2488, 0, 0.2451], ["Rh", "2a", 0, 0, 0], ["Ir", "2c", 0, 0, 0.5], ["O", "4i", 0.0649, 0, 0.7458], ["O", "4i", 0.3788, 0, 0.9543], ["O", "4i", 0.3807, 0, 0.546]], "relaxed_in": "r²SCAN", "starting_structure": "a guess, made by putting other elements into another crystal's structure, and relaxing or resizing it with learned potentials"}, "ground_state": {"method": "r²SCAN", "program": "dft", "energy_above_hull_meV_per_atom": 0, "magnetic_order": "ferromagnetic", "kind_of_order_is_decided_in_this_method": false}, "notes_on_the_results": {"notes": ["By Löwdin's projections in the DFT code, Ir's d orbitals hold 6.96 electrons, and dxy + dx²−y² − (dxz + dyz)/2 − dz² is +0.19, with z along the axis of Vzz. These counts move charge from anions to cations, so they compare only between sites with like neighbours, and to about 0.03 electron. A positive imbalance makes Vzz more positive, but uneven p orbitals, which aren't counted, often outweigh it.", "The gradient at Ir is less sure than the known error says.", "At Sr, Rh, O1, O2 and O3, a coarser mesh of k-points may change the gradient by up to a quarter, or by 0.04 × 10²¹ V/m² where it is small.", "Where the asymmetry is near 1, Vzz's sign and axis say little.", "The remaining notes are on the crystal's structure and ground state.", "The magnetic order is undecided, since the lowest states are too close to rank with confidence."]}, "run_times": {"this_property": ["r²SCAN single point with electric field gradients (10 atoms, 3,402 k-points, spin-polarised): 79 s on 16 vCPUs (Intel Xeon).", "r²SCAN single point with electric field gradients on a coarser k-mesh as a check (10 atoms, 1,600 k-points, spin-polarised): 38 s on 16 vCPUs (Intel Xeon).", "r²SCAN single point (10 atoms, 768 k-points, spin-polarised): 41 s on 16 vCPUs (AMD EPYC).", "Together these used 42 vCPU-minutes."]}}